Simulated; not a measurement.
{"formula": "Sc6As2PTe3", "space_group": "C2/m", "property": "electric field gradients and quadrupole couplings", "method": {"name": "r²SCAN", "program": "dft", "known_error": "In our tests on 74 crystals, 83 quadrupole couplings of various elements lay typically 10% from the measured ones, and within 25% four times in five, though small ones can be far off."}, "notes": ["The gradients are for atoms at rest. Vzz is the tensor's principal value of largest size. A coupling is the size of eQVzz/h, for the isotope's tabulated quadrupole moment Q (Stone, IAEA, INDC(NDS)-0833, 2021). A site's number counts its element's sites in the structure's order.", "Spin–orbit coupling is left out, which can move the gradients at and beside Te. In our tests it moved some heavy elements' by next to nothing, and Bi's in Bi₂Se₃ by over half."], "caution": "Some of these results are doubtful; see the notes after them.", "structure": {"cell": {"a": 17.571, "b": 3.954, "c": 8.079, "beta": 104.96}, "sites": [["Sc", "4i", 0.1534, 0, 0.0968], ["Sc", "4i", 0.1734, 0, 0.5621], ["Sc", "4i", 0.4939, 0, 0.7799], ["As", "4i", 0.3335, 0, 0.6681], ["P", "2a", 0, 0, 0], ["Te", "2c", 0, 0, 0.5], ["Te", "4i", 0.3318, 0, 0.1669]], "relaxed_in": "r²SCAN", "starting_structure": "a calculated one from the Alexandria database"}, "values": {"sites": {"Sc1": {"Vzz_1e21_V_per_m2": 0.34, "asymmetry": 0.83, "isotope": "45Sc", "quadrupole_coupling_size_MHz": 1.82, "highest_NQR_line_MHz": 0.362}, "Sc2": {"Vzz_1e21_V_per_m2": 0.21, "asymmetry": 0.53, "isotope": "45Sc", "quadrupole_coupling_size_MHz": 1.13, "highest_NQR_line_MHz": 0.236}, "Sc3": {"Vzz_1e21_V_per_m2": 0.22, "asymmetry": 0.26, "isotope": "45Sc", "quadrupole_coupling_size_MHz": 1.18, "highest_NQR_line_MHz": 0.251}, "As": {"Vzz_1e21_V_per_m2": 0.63, "asymmetry": 0.57, "Vzz_axis": "along a", "isotope": "75As", "quadrupole_coupling_size_MHz": 4.76, "highest_NQR_line_MHz": 2.5}, "P": {"Vzz_1e21_V_per_m2": -0.44, "asymmetry": 0.15}, "Te1": {"Vzz_1e21_V_per_m2": 4.89, "asymmetry": 0.02}, "Te2": {"Vzz_1e21_V_per_m2": 4.52, "asymmetry": 0.0}}}, "ground_state": {"method": "r²SCAN", "program": "dft", "energy_above_hull_meV_per_atom": 37, "magnetic_order": "none"}, "notes_on_the_results": {"notes": ["At As, a coarser mesh of k-points changes the gradient by 5%.", "By Löwdin's projections, As's p orbital along the axis of Vzz holds 1.40 electrons, and the two across it 1.40 each on average. These counts move charge from anions to cations, so they compare only between sites with like neighbours, and to about 0.03 electron. In our tests an imbalance of under 0.2 electron followed the gradient poorly.", "At Sc1, Sc2, Sc3, P, Te1 and Te2, a coarser mesh of k-points may change the gradient by up to a quarter, or by 0.04 × 10²¹ V/m² where it is small.", "Where the asymmetry is near 1, Vzz's sign and axis say little."]}, "run_times": {"this_property": ["r²SCAN single point with electric field gradients, 2 runs (12 atoms): 18 s (405 k-points) and 29 s (756 k-points) on 16 vCPUs (AMD EPYC).", "r²SCAN single point (12 atoms, 405 k-points): 24 s on 16 vCPUs (AMD EPYC).", "Together these used 19 vCPU-minutes."]}}